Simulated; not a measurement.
{"formula": "Y2Co", "space_group": "C2/m", "property": "Bader charges", "method": {"name": "r²SCAN, with Bader's analysis of the density", "program": "our DFT code", "known_error": "In our tests on over 100 crystals, our DFT code's and VASP's mean charges of an element differed by 0.01 e in the median, and by about 0.3 e at most, in perchlorates, where our DFT code's match a calculation with all the electrons."}, "notes": ["Sites are numbered by element in the order of the structure's list, and are given only where an element's atoms differ by 0.05 e or more.", "A Bader charge is not an oxidation state: in a salt it's usually smaller, and in an alloy it also counts how the atoms share the space.", "Our own script averages the atoms' charges, and gives any maximum of the density on a bond between two like atoms of a non-metal or metalloid to those atoms.", "Electrons between the atoms, as in an electride, count as an atom's unless the density has a maximum there.", "The remaining notes are on the crystal's structure and ground state.", "r²SCAN puts the magnetic metals Cr, Fe and Co too low in energy beside many of their compounds, so one that has been made can seem unstable, most of all where that element is among its competing phases.", "r²SCAN can give a metal moments that are too large, or that the real one lacks, and can choose the wrong order."], "caution": "The crystal's structure or ground state is in some doubt; see the notes after the results.", "structure": {"cell": {"a": 12.48, "b": 3.602, "c": 8.14, "beta": 124.93}, "sites": [["Y", "4i", 0.0846, 0, 0.3954], ["Y", "4i", 0.3326, 0, 0.9234], ["Co", "4i", 0.3782, 0, 0.3067]], "relaxed_in": "r²SCAN", "starting_structure": "a calculated one from the Alexandria database"}, "values": {"mean_charges_e": {"Y": 1.06, "Co": -2.12}, "charges_of_unlike_sites_e": {"Y1": 1.19, "Y2": 0.93}, "mean_basin_volumes_Å3": {"Y": 22.5, "Co": 30.0}}, "ground_state": {"method": "r²SCAN", "program": "our DFT code", "energy_above_hull_meV_per_atom": 26, "magnetic_order": "antiferromagnetic"}, "notes_on_the_results": {"notes": ["The remaining notes are on the crystal's structure and ground state.", "Learned potentials relaxed some other structures of this formula and put them higher, and DFT didn't calculate them, so one may still be lower."]}, "run_times": {"this_property": ["Our DFT code, r²SCAN single point with Bader charges (12 atoms, 324 k-points, spin-polarised): 1.8 min on 16 vCPUs (AMD EPYC)."]}}